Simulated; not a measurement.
{"formula": "BeCN2", "space_group": "I-42d", "property": "surface energy and band edges", "of": {"face": "(3 1 0)", "termination": "Be, with N at 0.18 Å beneath it as cut"}, "method": {"name": "r²SCAN on a slab, with HSE06 for the band edges that are marked so", "program": "dft", "known_error": "In our tests on ten faces, ionisation energies were on average 0.4 eV off in HSE06 and 0.8 in r²SCAN, and up to 1.1 and 1.7 too low (MgO), and seven faces' affinities 0.3 and 0.4 eV off on average, and up to 0.9 and 1.2; the surface energy is untested."}, "notes": ["The band edges are the crystal's own, and leave out the face's states in the gap.", "The cut breaks 9.7 Be–N (1.78 Å) bonds per nm², for the two new faces together.", "The slab is bare and stoichiometric. A learned potential (PET-OMat) chose its cut and starting positions, from which r²SCAN relaxed it, with its middle held. A reconstruction may have been missed.", "The remaining notes are on the crystal's structure and ground state.", "The gap in r²SCAN is typically 20 to 30% too narrow, by our tests."], "caution": "Some of these results are doubtful; see the notes after them.", "values": {"surface_energy_J_per_m2": 0.49, "ionisation_energy_eV": 7.29, "electron_affinity_eV": 2.4, "ionisation_energy_hse06_eV": 7.84, "electron_affinity_hse06_eV": 2.04, "gap_at_face_eV": 3.78, "filled_surface_states_above_valence_top_eV": 0.78, "empty_surface_states_below_conduction_bottom_eV": 0.33, "tensile_surface_stress_averaged_over_directions_N_per_m": 0.0, "outer_atoms_move_out_from_slab_middle_A": {"Be": -0.71}}, "structure": {"cell": {"a": 7.723, "c": 5.052}, "sites": [["Be", "8d", 0.0525, 0.25, 0.125], ["C", "8d", 0.5625, 0.25, 0.125], ["N", "16e", 0.0708, 0.6977, 0.3977]], "relaxed_in": "r²SCAN", "starting_structure": "a guess, made by putting other elements into another crystal's structure, and relaxing or resizing it with learned potentials", "slab": {"atoms": 128, "thickness_A": 19.5, "surface_cell": {"a": 5.05, "b": 12.47, "gamma": 78.3}}}, "ground_state": {"method": "r²SCAN", "program": "dft", "energy_above_hull_meV_per_atom": 61, "magnetic_order": "none"}, "notes_on_the_results": {"notes": ["Relaxing moves Be atoms by up to 1.2 Å, so the values are of a face that has rearranged, and may no longer end as it was cut.", "The remaining notes are on the crystal's structure and ground state.", "The crystal lies 61 meV per atom above another structure of this formula, one from our own calculations in space group Cmc2_1."]}, "run_times": {"this_property": ["The learned potential PET-OMat, first guess at the structure, which DFT may not use (16 atoms): 12 s on 4 vCPUs (AMD EPYC).", "The learned potential PET-OMat, screening and relaxations of candidate slabs, 2 runs (at most 128 atoms): 2.8 min (1 face) and 9.7 min (13 faces) on 16 vCPUs (AMD EPYC).", "r²SCAN relaxation in a fixed cell, 4 runs (cell with vacuum): from 12 s (32 atoms, 16 k-points, 5 steps) to 68 s (128 atoms, 8 k-points, 7 steps) on 16 vCPUs (AMD EPYC), summing to 2.2 min.", "r²SCAN single point, 4 runs: from 8 s (16 atoms, 80 k-points) to 29 s (32 atoms, 9 k-points, cell with vacuum) on 4 vCPUs, summing to 78 s.", "r²SCAN single point, 4 runs (cell with vacuum): from 9 s (80 atoms, 3 k-points) to 39 s (128 atoms, 8 k-points) on 16 vCPUs (AMD EPYC), summing to 79 s.", "r²SCAN single point with band energies, 2 runs (cell with vacuum): 27 s (48 atoms, 16 k-points, bands at 26 k-points) and 90 s (128 atoms, 8 k-points, bands at 22 k-points) on 16 vCPUs (AMD EPYC).", "r²SCAN single point with band energies (16 atoms, 45 k-points, bands at 1 k-point): 6 s on 4 vCPUs (AMD EPYC).", "HSE06 single point with band energies (16 atoms, 45 k-points, bands at 3 k-points): 12 s on 16 vCPUs (AMD EPYC).", "HSE06 single point, 2 runs (cell with vacuum): 92 s (32 atoms, 9 k-points) and 3.4 min (80 atoms, 3 k-points) on 16 vCPUs (AMD EPYC).", "Together these used 6.3 vCPU-hours.", "These runs were for 2 cuts of its faces together."]}}